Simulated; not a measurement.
{"formula": "Sc2Zr4Sn3N3", "space_group": "C2/c", "property": "plasma frequency and Fermi velocity", "method": {"name": "r²SCAN", "program": "The DFT code and BoltzTraP2 26.3.1", "known_error": "In our tests on 28 metals, its plasma frequencies missed the measured ones by 13% in the median and were mostly too high, most of all in the magnets Fe and FeSn, at 1.7 and 2.6 times the measured."}, "notes": ["The sums over the Fermi surface are at 300 K, without spin–orbit coupling. The plasma frequency is Drude's, unscreened. All electrons are taken to have one mean free path λ, which isn't calculated. Correlations that make electrons heavier are left out."], "caution": "Some of these results are doubtful; see the notes after them.", "values": {"plasma_frequency_eV": 3.93, "rms_fermi_velocity_1e5_m_per_s": 4.85, "resistivity_times_mean_free_path_1e-16_ohm_m2": 17.2, "lowest_plasma_frequency_eV": 2.71, "highest_plasma_frequency_eV": 4.43, "resistivity_times_mean_free_path_along_best_axis_1e-16_ohm_m2": 14.4, "resistivity_times_mean_free_path_along_worst_axis_1e-16_ohm_m2": 27.0}, "structure": {"cell": {"a": 9.933, "b": 5.741, "c": 14.834, "beta": 102.82}, "sites": [["Sc", "8f", 0.0545, 0.082, 0.9159], ["Zr", "8f", 0.1111, 0.4153, 0.0842], ["Zr", "8f", 0.2228, 0.4171, 0.4158], ["Sn", "4e", 0, 0.5874, 0.25], ["Sn", "8f", 0.1653, 0.082, 0.2502], ["N", "4c", 0.25, 0.25, 0], ["N", "8f", 0.0823, 0.2469, 0.5]], "relaxed_in": "r²SCAN", "starting_structure": "a calculated one from the Open Quantum Materials Database"}, "ground_state": {"method": "r²SCAN", "program": "dft", "energy_above_hull_meV_per_atom": 82, "magnetic_order": "none"}, "notes_on_the_results": {"notes": ["The plasma frequency is 4.43 eV at 3° from a, 4.41 along b and 2.71 at 3° from the normal to the ab plane, with a root mean square of 3.93. On their own k-mesh, these sums have 0.43 states per eV and atom at the Fermi level.", "The resistivity times λ is 14.4 × 10⁻¹⁶ Ω m² at 5° from a, 14.7 along b and 27.0 at 5° from the normal to the ab plane, with a harmonic mean of 17.2.", "A check of the slopes at some points suggests that the interpolation makes the plasma frequency about 5% too low."]}, "run_times": {"this_property": ["r²SCAN single point with band energies, 22 runs (24 atoms, 120 k-points): from 39 s (bands at 57 k-points) to 4.2 min (bands at 1,005 k-points) on 16 vCPUs, summing to 57 min.", "BoltzTraP2, band interpolation and Boltzmann transport, 4 runs (24 atoms, 9 bands): from 3 s (57 irreducible k-points) to 10 s (1,116 irreducible k-points) on 4 vCPUs (AMD EPYC), summing to 24 s.", "BoltzTraP2, band interpolation and Boltzmann transport, 2 runs (24 atoms, 9 bands): 26 s (3,383 irreducible k-points) and 3.2 min (9,042 irreducible k-points) on 32 vCPUs (AMD EPYC).", "Together these used 17 vCPU-hours."]}}